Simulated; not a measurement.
{"formula": "ZnTa2N4", "space_group": "Fd-3m", "property": "Raman spectrum", "method": {"name": "harmonic modes at Γ, from force constants, Born charges and Raman tensors by perturbation theory in r²SCAN, with Placzek's formula for a powder's areas at 532 nm and 300 K, off resonance", "program": "The DFT code, with our own scripts for the modes, their symmetries and their areas", "known_error": "In our tests on 40 insulators, half of 110 measured Raman lines were met within 1.4%, and nine in ten within 7%; none of those crystals had an imaginary mode at Γ."}, "notes": ["Strongest means of largest area. Widths aren't calculated, and a narrow line may stand taller.", "Only a few kinds of bond are examined in naming a mode's motion, so it may also stretch others.", "The values leave out spin–orbit coupling."], "caution": "Some of these results are doubtful; see the notes after them.", "values": {"lines_allowed_by_symmetry": 5, "strongest_line_cm-1": null, "strongest_line_percent_of_area": null, "strongest_line_efficiency_1e-9_per_cm_per_sr": null, "total_efficiency_1e-9_per_cm_per_sr": null, "lines": [{"frequency_cm-1": 172, "symmetry": "T2g", "area_percent_of_strongest": null, "kinetic_energy_and_motion": "Zn 99%"}, {"frequency_cm-1": 541, "symmetry": "Eg", "area_percent_of_strongest": null, "kinetic_energy_and_motion": "N 100%; stretches Ta–N"}, {"frequency_cm-1": 562, "symmetry": "T2g", "area_percent_of_strongest": null, "kinetic_energy_and_motion": "N 99%; stretches Ta–N and Zn–N"}, {"frequency_cm-1": 717, "symmetry": "T2g", "area_percent_of_strongest": null, "kinetic_energy_and_motion": "N 100%; stretches Ta–N"}, {"frequency_cm-1": 758, "symmetry": "A1g", "area_percent_of_strongest": null, "kinetic_energy_and_motion": "N 100%; stretches Zn–N and Ta–N"}], "optical_modes_by_where_symmetry_allows_them": {"Raman": "A1g + Eg + 3T2g", "infrared": "4T1u", "neither Raman nor infrared": "2A2u + 2Eu + T1g + 2T2u"}, "mean_electronic_permittivity": 11.04}, "structure": {"origin_choice": 2, "cell": {"a": 8.728}, "sites": [["Zn", "8a", 0.125, 0.125, 0.125], ["Ta", "16d", 0.5, 0.5, 0.5], ["N", "32e", 0.2609, 0.2609, 0.2609]], "relaxed_in": "r²SCAN", "starting_structure": "a calculated one from the Alexandria database"}, "ground_state": {"method": "r²SCAN", "program": "dft", "energy_above_hull_meV_per_atom": 30, "magnetic_order": "none"}, "notes_on_the_results": {"notes": ["In r²SCAN the least direct gap is only 0.56 eV, under our limit of 0.7 eV, below which a response of third order depends strongly on the gap, and may not be converged. So the lines' areas are unsettled, and nothing that rests on them counts as a value.", "By the unsettled areas, the line of largest area, at 758 cm⁻¹ and of symmetry A1g, has an efficiency of 9392 × 10⁻⁹ per cm and steradian, and 77% of the area of all the lines. Together, they have 12260 × 10⁻⁹ per cm and steradian.", "In the vibration at 758 cm⁻¹, with the largest move of an atom taken as 0.1 Å, the first-order changes of length include +0.10 Å for Zn–N (2.05 Å long) and −0.05 Å for Ta–N (2.09 Å long).", "With a least direct gap of only 0.56 eV in r²SCAN, the Raman strengths are rough, and in our test a gap of 1.2 eV gave ZnO the wrong strongest line. They grow fast as a gap narrows, so any error in the gap shows in them, and a laser of 2.33 eV that is near the real gap, or above it, gives other strengths, by resonance.", "An imaginary frequency means that in r²SCAN the crystal would distort along that vibration. Moving the atoms along the vibration at 151i cm⁻¹ would lower the space group to I4_1md, R3m or Ima2, or further, depending on how its components are combined.", "An imaginary mode, T1u at 151i cm⁻¹, isn't Raman-active, and so isn't among the lines.", "Its harmonic spectrum, by frozen waves, has a mode of 149i cm⁻¹ at Γ, so the crystal may distort at 0 K, and all of this is for the undistorted structure.", "The remaining notes are on the crystal's structure and ground state.", "At its size, the gap in r²SCAN is typically 20 to 40% too narrow, by our tests, and can be under half the real one."]}, "run_times": {"this_property": ["r²SCAN DFPT Γ-point phonons, permittivity and Born charges with their ground state (14 atoms, 6×6×6 k-mesh, 9×9×9 k-mesh for the density and further k-points of its own for the field's response): 59 s on 16 vCPUs (AMD EPYC).", "r²SCAN DFPT Raman tensors and χ⁽²⁾ with their ground state (14 atoms, 4×4×4 k-mesh, 10×10×10 k-mesh for the density and further k-points of its own for the field's response): 96 s on 16 vCPUs (AMD EPYC).", "Together these used 41 vCPU-minutes."]}}